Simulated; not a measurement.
{"reaction": "Ta(OH)5 → Ta(OH)4 + OH", "what": "Loss of OH from pentahydroxotantalum as a radical, in the gas", "ligands": {"OH": "hydroxo"}, "about": "Each species is calculated as one uncharged molecule in vacuum, in its lowest form found, whatever its form in a real solid, liquid or vapour. Molecules are chosen to fill series, and some have never been made.", "series": ["Loss of OH from M(OH)5 as a radical, in the gas", "Loss of X from Ta(OH)4X as a radical, in the gas", "Loss of X from TaX5 as a radical, in the gas", "Loss of OH from Ta(OH)4Z as a radical, in the gas", "Loss of OH from Ta(OH)Z4 as a radical, in the gas", "Loss of OH from Ta(OH)ₙF₅₋ₙ as a radical, in the gas", "Loss of OH from Ta(OH)ₙCl₅₋ₙ as a radical, in the gas", "Loss of OH from Ta(OH)ₙ as a radical, in the gas"], "method": {"program": "The DFT code, in Gaussian basis sets, with all electrons and scalar relativity (X2C).", "structures": "Shapes, conformers and spins were searched with the learned potential OrbMol-v2. The lowest few of each spin were then relaxed in PBE0-D3(BJ), which also gave the harmonic vibrations. That used x2c-TZVPPall on C and H, and the energies' basis on other atoms.", "energies": "Single points on those structures, each with a search for lower electronic states, in x2c-TZVPPall (quadruple zeta from K on) with added diffuse functions, and with no counterpoise correction. Open shells are unrestricted, and so is a singlet where that lowers it. Each species has the spin that is lowest in ωB97M-V, which is the main method. ωB97M(2) is a double hybrid. Its second-order term can fail badly for a partly filled d shell, above all in the first row.", "CCSD(T)": "On restricted Hartree–Fock orbitals, in x2c-TZVPPall, plus MP2's change on going to x2c-QZVPPall with added diffuse functions. Hf to Hg instead have cc-pwCVTZ-PP and cc-pwCVQZ-PP, with core potentials. The valence is correlated, with any shells just under it, and the rest is frozen. It isn't extrapolated to a complete basis.", "thermal_terms": "An ideal gas at 1 bar, of rigid rotors with PBE0-D3(BJ)'s unscaled harmonic vibrations. The entropy of modes under about 100 cm⁻¹ is damped by Grimme's formula. Only one conformer counts, so entropies and free energies of floppy molecules are rough. All the methods share these terms, and the spin–orbit shift.", "charges_and_bond_orders": "Intrinsic charges and spin populations come from the DFT code's own form of intrinsic atomic orbitals, and bond orders are Wiberg–Mayer indices in similar orbitals.", "spin_orbit_coupling": "Its shift is that of self-consistent two-component PBE0, in a triple-zeta basis with spin–orbit core potentials on heavy atoms. A light degenerate radical has its first-order lowering instead, and a free F, Cl or Br atom has its hydride's shift plus that lowering (an atom's from the DFT code's built-in PBE atom)."}, "check_against_measurements": "This reaction counts as unchecked, as the check had too few cases like it. On 30 measured transition metals' bond enthalpies (nearly all to F, Cl or methyl, and none of them to Zr or Hf), ωB97M-V is off by a mean of 18 kJ/mol (4.8%), and passes the marks that were set beforehand.", "check_of_the_search": "Of 139 random reactions that were searched again, with 2.5 times the effort and other random starts, 0 of 263 species and 2 of 32 saddles came out over 4 kJ/mol lower. The largest fall in a barrier was 41 kJ/mol (13%). The reaction enthalpies moved by a mean of 0.1 kJ/mol (0.04%). That leaves out 1 whose repeat hadn't ended.", "products_less_reactants": {"enthalpy_at_298_K_kJ_per_mol": {"ωB97M-V": 465.9, "PBE0-D3(BJ)": 456.5, "r²SCAN-D4": 466.2, "ωB97M(2)": 475.1, "CCSD(T)": 477.5}, "agreement": "The 5 values agree on its sign. They span 21 kJ/mol, or 5% of ωB97M-V's.", "its_parts_kJ_per_mol": {"ωB97M-V electronic energy": 478.1, "spin–orbit shift": -1.7, "PBE0-D3(BJ) zero-point energy": -16.6, "heating to 298 K": 6.2}, "PBE0-D3(BJ)_entropy_at_298_K_J_per_mol_K": 164, "ωB97M-V_Gibbs_energy_at_1_bar_kJ_per_mol": {"298 K": 417, "500 K": 383, "700 K": 350}, "D3(BJ)_dispersion's_part_of_PBE0's_value_kJ_per_mol": 5.2}, "the_broken_bond_in_PBE0-D3(BJ)": {"ligand": "OH", "distances_Å": {"Ta–O": 1.938}, "bond_order": 0.88, "relaxed_force_constant_N_per_m": 301, "ligand's_intrinsic_charge_e": -0.42, "ligand's_Bader_charge_e": -0.63, "electronic_energy_to_part_the_unrelaxed_fragments_kJ_per_mol": 517, "their_relaxation_afterwards_kJ_per_mol": {"the rest": -48, "the ligand": 0}}, "ceilings_on_the_rate": {"method": "A rough ceiling, as no path was searched: the equilibrium constant, times the rate at which the two products would rejoin if every collision of hard spheres 5 Å across did so, and at most kT/h. A barrier to rejoining, a change of spin or the need to line up makes the real rate lower, perhaps by powers of ten. It's the forward rate alone, in the high-pressure limit, so a small molecule at a reactor's pressure can be far slower, and a surface far faster. The rates aren't checked against measurements, and an error of 10 kJ/mol changes one 8-fold at 300 °C. The methods share their entropies, whose error can be tenfold too, and isn't in the spread.", "200 °C": {"log10_of_the_rate_per_s": {"ωB97M-V": -32.8, "PBE0-D3(BJ)": -31.8, "r²SCAN-D4": -32.9, "ωB97M(2)": -33.8, "CCSD(T)": -34.1}, "spread_across_methods_in_powers_of_ten": 2.3, "in_ωB97M-V": {"set_by": "the products' parting", "ΔH_kJ_per_mol": 466, "log10_of_the_prefactor_of_exp(−ΔH/RT)_per_s": 18.6}}, "300 °C": {"log10_of_the_rate_per_s": {"ωB97M-V": -23.9, "PBE0-D3(BJ)": -23.0, "r²SCAN-D4": -23.9, "ωB97M(2)": -24.7, "CCSD(T)": -24.9}, "spread_across_methods_in_powers_of_ten": 1.9, "in_ωB97M-V": {"set_by": "the products' parting", "ΔH_kJ_per_mol": 465, "log10_of_the_prefactor_of_exp(−ΔH/RT)_per_s": 18.6}}, "400 °C": {"log10_of_the_rate_per_s": {"ωB97M-V": -17.6, "PBE0-D3(BJ)": -16.8, "r²SCAN-D4": -17.6, "ωB97M(2)": -18.3, "CCSD(T)": -18.5}, "spread_across_methods_in_powers_of_ten": 1.6, "in_ωB97M-V": {"set_by": "the products' parting", "ΔH_kJ_per_mol": 465, "log10_of_the_prefactor_of_exp(−ΔH/RT)_per_s": 18.5}}}, "species": [{"species": "Ta(OH)5", "name": "pentahydroxotantalum", "formula": "H5O5Ta", "spin": "singlet", "starts_relaxed": {"by the learned potential": 40, "by DFT, until clearly higher": 2}, "in_PBE0-D3(BJ)": {"bonds_to_the_centre": [{"ligand": "OH", "count": 2, "distances_Å": {"Ta–O": 1.909}, "bond_order": 0.94, "relaxed_force_constant_N_per_m": 305, "ligand's_intrinsic_charge_e": -0.38}, {"ligand": "OH", "count": 2, "distances_Å": {"Ta–O": 1.938}, "bond_order": 0.88, "relaxed_force_constant_N_per_m": 301, "ligand's_intrinsic_charge_e": -0.42}, {"ligand": "OH", "count": 1, "distances_Å": {"Ta–O": 1.89}, "bond_order": 0.99, "relaxed_force_constant_N_per_m": 341, "ligand's_intrinsic_charge_e": -0.35}], "angles_degrees": {"O–Ta–O": [82, 89, 90, 92, 93, 94, 116, 121, 123, 171]}, "centre's_charge_e": {"intrinsic": 1.93, "Bader": 3.07}, "dipole_moment_D": 1.32, "highest_filled_level_eV": -8.68, "orbital_gap_eV": 7.77, "zero_point_energy_kJ_per_mol": 174.5, "entropy_at_298_K_J_per_mol_K": 407, "strongest_harmonic_infrared_bands_[cm⁻¹,km/mol]": [[609, 225], [632, 337], [660, 285], [3924, 316], [4014, 230]], "atoms_Å": "Ta 0.000 0.000 0.000; O -1.787 0.470 0.479; H -2.077 1.374 0.347; O 0.235 -0.681 -1.761; H 0.443 -0.095 -2.489; O 1.528 0.353 1.139; H 1.827 -0.353 1.712; O -0.162 -1.714 0.779; H -0.133 -2.401 1.436; O 0.325 1.815 -0.566; H 1.008 2.401 -0.246"}}, {"species": "Ta(OH)4", "name": "tetrahydroxotantalum", "formula": "H4O4Ta", "spin": "doublet", "⟨S²⟩_in_ωB97M-V": 0.751, "starts_relaxed": {"by the learned potential": 36, "by DFT, until clearly higher": 1}, "in_PBE0-D3(BJ)": {"bonds_to_the_centre": [{"ligand": "OH", "count": 4, "distances_Å": {"Ta–O": 1.904}, "bond_order": 0.98, "relaxed_force_constant_N_per_m": 349, "ligand's_intrinsic_charge_e": -0.38}], "angles_degrees": {"O–Ta–O": [94, 99, 140]}, "centre's_charge_e": {"intrinsic": 1.53, "Bader": 2.52}, "centre's_intrinsic_spin_population": 0.97, "dipole_moment_D": 0.03, "highest_filled_level_eV": -4.79, "orbital_gap_eV": 3.5, "zero_point_energy_kJ_per_mol": 135.4, "entropy_at_298_K_J_per_mol_K": 387, "strongest_harmonic_infrared_bands_[cm⁻¹,km/mol]": [[240, 243], [518, 464], [532, 364], [693, 128], [3970, 725]], "atoms_Å": "Ta 0.000 0.000 0.000; O 0.612 -0.457 -1.743; H 1.176 -1.160 -2.057; O 1.582 0.817 0.675; H 1.968 1.676 0.526; O -1.747 0.475 -0.586; H -2.333 1.188 -0.345; O -0.445 -0.834 1.652; H -0.785 -1.700 1.862"}}, {"species": "OH", "name": "hydroxyl radical", "formula": "HO", "smiles": "[OH]", "spin": "doublet", "⟨S²⟩_in_ωB97M-V": 0.753}], "run_times": ["search over shapes, conformers and spins, with the learned potential OrbMol-v2, 3 runs (2 to 11 atoms): 14 to 117 s each on 4 vCPUs (AMD EPYC, Intel Xeon).", "PBE0-D3(BJ) relaxations and vibrations, in the DFT code (11 atoms): 383 s on 8 vCPUs (AMD EPYC).", "single points in four functionals, with PBE0's charges and bond orders, in the DFT code (11 atoms): 83 s on 8 vCPUs (AMD EPYC).", "PBE0-D3(BJ) relaxations and vibrations, in the DFT code, 2 runs (2 to 9 atoms): 5 to 627 s each on 4 vCPUs (AMD EPYC).", "single points in four functionals, with PBE0's charges and bond orders, in the DFT code, 2 runs (2 to 9 atoms): 8 to 199 s each on 4 vCPUs (AMD EPYC).", "PBE0 single points without and with spin–orbit coupling, in the DFT code, 3 runs (2 to 11 atoms): 4 to 60 s each on 4 vCPUs (AMD EPYC).", "CCSD(T) in a triple-zeta basis, and MP2 in a quadruple-zeta one, in the DFT code, 2 runs (9 to 11 atoms): 123 to 336 s each on 16 vCPUs (AMD EPYC).", "CCSD(T) in a triple-zeta basis, and MP2 in a quadruple-zeta one, in the DFT code (2 atoms): 3 s on 4 vCPUs (AMD EPYC).", "PBE0-D3(BJ) single points of the two unrelaxed fragments, in the DFT code (9 atoms): 21 s on 4 vCPUs (AMD EPYC)."]}